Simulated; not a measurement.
{"step": "Ru(PhEt)(chd)* → Ru(cyclo[CH2CHCHCHCHCH])(PhEt)* + H*", "covered_by": "CO*, 12 in the cell, or 7.5 a nm²", "abbreviations": {"PhEt": "ethylbenzene, C8H10", "chd": "1,3-cyclohexadiene, C6H8"}, "face": "Ru(0001)", "about": "Part of a network of reactions for the thermal atomic layer deposition of Ru on itself. The slab was cut from the crystal at rev-vdW-DF2's lattice (a = 2.711, c = 4.276 Å), and is 6.4 Å thick, with its lowest 50% of atoms held. In rev-vdW-DF2's tests of this slab with Cl, CO and an adatom, a finer k-mesh than the energies' moved an energy of adsorption by up to 0.01 eV (0.5%), a wider cell (where the site was the same) by 0.01 eV (0.6%), and more held layers by 0.07 eV (3.3%), where the percentages are of those energies' mean size.", "method": "Plane-wave PAW DFT in our DFT code. rev-vdW-DF2 made the structures and vibrations, from starts that learned potentials proposed, and r²SCAN+rVV10, optB88-vdW and RPBE are single points on those structures. optB88-vdW is close kin to rev-vdW-DF2, so their agreement shows little. RPBE has no dispersion, so it binds large fragments too weakly, to the slab and to each other. A star marks what is adsorbed. Energies are electronic, with no zero-point energy unless they say so. PET-MAD ran with D3 dispersion. The slab is Ru100, with its lowest 50 atoms held, in a cell of 1.59 nm² by 27.5 Å, with a dipole correction. Its k-mesh is 2×2 shifted for structures and 3×3 shifted for energies, which are extrapolated from a Gaussian smearing of 0.2 eV. Each energy had a search for lower electronic states. rev-vdW-DF2's also tested for a magnet, and the other methods have spin only where it found one. In a bond or a structure the slab's atoms are marked (s) and the layer's (l), and z is from the slab's highest atom under the layer alone. Atoms count as bonded within 1.22 times the sum of their covalent radii plus 0.1 Å, and hollows of different stacking aren't told apart. Wavenumbers are with the slab held still, so by the reduced mass the stretch of a bond to one of its atoms is too low, by up to about half where that atom is much the lighter. The layer is held still too, so the stretch of a heavy atom's bond to one of its light atoms can be several times too low. The layer's copies are spectators, and whatever the equation names is added to them. Every structure has that same count, which stay whole on the slab but are arranged anew, and its energy is taken against the layer alone, as its own search arranged it, which needn't be the lowest way. What is added can squeeze the spectators into the rest of a small cell, which can cost more than on a wide face at this coverage. Only a metal atom that is added, bare or in a complex, may bond to spectators, and not if one of its ligands is their like. Any other bond to one counts as another species, and so as another step. Whether such a layer would form, or last at a process's temperature, isn't tested here. Each reactant and product is at its lowest found, in a cell of its own with the whole layer. But Ru(PhEt)(chd)* was sought by landing the free molecule, so a lower form may lie behind a barrier. A path may pass through such a form, and the values still count from the given one.", "the_layer_alone_in_rev-vdW-DF2": {"copies_by_their_bonds": {"C to 1 Ru": 9, "C to 3 Ru": 3}}, "search": "The learned potential PET-MAD began 18 scans and 40 guesses with the bonds half made, tried tops in 64 further arrangements of the spectators, and refined the lowest. DFT tried 3 of its lowest paths, and a lower one may exist. Moves between sites, of the spectators too, are taken to be faster than the step.", "known_errors": ["Against 15 barriers of small molecules on Ru, Rh, Ir and NiAl, derived from measurements (three are those of functionals that match molecular beams, one of them RPBE), the mean absolute error was 0.41 eV (46% of the mean size) in rev-vdW-DF2, 0.50 (55%) in r²SCAN+rVV10, 0.35 (39%) in optB88-vdW and 0.16 (18%) in RPBE. On average rev-vdW-DF2 put the 7 from the gas 0.56 eV (77%) too low, the 5 splittings on the surface 0.29 eV (31%) too low and the 3 recombinations 0.28 eV (22%) too high. In rev-vdW-DF2, 29 differences between them of over 0.2 eV (0.87 on average) were 58% off, and 86% had the right sign. So rev-vdW-DF2 missed our pass mark (0.2 eV and 25%, with differences under 50% off and 85% right in sign). RPBE met it. Trends between faces are barely tested. No measured case had a halogen, a precursor or a large ligand, or was on Mo or a silicide.", "In all 26 whole reactions that were checked against tabulated enthalpies (of metal halides, carbonyls and RuO₄), all four methods put the way from the gaseous precursor to the film too far uphill, by a mean 1.6 to 1.9 eV a molecule (47% to 57% of the mean size). Their spread doesn't show this error, and how it's shared among the steps is unknown.", "That check is of clean faces. Among spectators only two values were checked, water's binding among O on Ru and CO's barrier to burning among O on Rh (with 0.44 of a layer, against the measured 0.5), and the mean absolute error was 0.18 eV (20% of the mean size) in rev-vdW-DF2, 0.33 (37%) in r²SCAN+rVV10, 0.18 (21%) in optB88-vdW and 0.27 (30%) in RPBE. These are too few for a pass.", "A lower arrangement may exist. A fragment that is no step's reactant has seldom had such a start.", "Of 161 random states and tops on covered faces, a search twice as long from another seed found one lower by over 0.1 eV for 29 (18%), by 1.12 eV at most, and only a higher one for 25. It found one for 1 of the 2 that had none.", "In 14 random cases with no spin in the narrower cells, VASP's r²SCAN+rVV10 gave the saddles' heights over their two ends within 0.008 eV of this program's on average (1.0% of their mean size), and 0.04 eV at worst."], "outcome": "The top is a saddle that was converged on DFT's forces, with a negative curvature along its mode. DFT relaxations from its two sides gave the structures before and after it. Those could stop at 0.05 eV/Å, so either may be a shelf and no true minimum.", "top_above_the_reactants_eV": {"covered": {"rev-vdW-DF2": 0.66, "r²SCAN+rVV10": 0.79, "optB88-vdW": 0.42, "RPBE": -0.68, "range": "1.47 eV, 231% of their mean size (0.37 eV without RPBE)"}, "clean": {"r²SCAN+rVV10": 1.34, "optB88-vdW": 1.04, "RPBE": 0.51}}, "top_above_the_free_molecule_eV": {"covered": {"rev-vdW-DF2": -1.31, "r²SCAN+rVV10": -1.56, "optB88-vdW": -1.39, "RPBE": 1.19, "range": "2.75 eV, 202% of their mean size (0.25 eV without RPBE)", "signs": "differ, but only by RPBE's"}, "clean": {"r²SCAN+rVV10": -1.05, "optB88-vdW": -0.81, "RPBE": 0.9}}, "rise_of_the_top_from_the_clean_face_eV": {"r²SCAN+rVV10": -0.51, "optB88-vdW": -0.58, "RPBE": 0.29, "signs": "differ, but only by RPBE's"}, "rates": {"about": "By transition-state theory, at kT/h over the highest in free energy of the top and the two sides, with no tunnelling, diffusion or count of equivalent paths. Where two fragments meet, a constant is per site, and is to be multiplied by both coverages. The adsorbate's atoms vibrate harmonically on a rigid slab, with imaginary modes and those under 50 cm⁻¹ raised to that, which understates the entropy of what is loosely bound. They leave out the layer's own vibrations and the entropy of its arrangements. The products apart have no energy here, so no rise to them is counted.", "°C": [200, 300, 400], "forward": {"rev-vdW-DF2_zero_point_change_to_the_top_eV": -0.1, "rev-vdW-DF2_prefactor_over_the_top_at_300_°C_per_s": "8.9e+12", "log10_rate_constant_per_s": {"rev-vdW-DF2": [6.9, 8.0, 8.7], "r²SCAN+rVV10": [5.6, 6.9, 7.8], "optB88-vdW": [9.5, 10.1, 10.6], "RPBE": [13.0, 13.1, 13.1], "range": [7.4, 6.2, 5.3], "range_without_RPBE": [3.9, 3.2, 2.8]}}, "from_the_gas": {"about": "Of an ideal gas that is trapped at every collision, and then either leaves or takes this step, on 15 sites a nm². It assumes a free way to where the path begins, which may be a ready hole in the layer, so the real chance may be orders of magnitude lower.", "collisions_per_site_and_s_at_10_Pa": [4800.0, 4300.0, 4000.0], "log10_chance_per_collision_if_the_way_in_is_free": {"rev-vdW-DF2": [0.0, 0.0, 0.0], "r²SCAN+rVV10": [0.0, 0.0, 0.0], "optB88-vdW": [0.0, 0.0, 0.0], "RPBE": [-26.2, -22.5, -19.9], "range": [26.2, 22.5, 19.9], "range_without_RPBE": [0.0, 0.0, 0.0]}}}, "in_rev-vdW-DF2": {"apart": {"Ru(PhEt)(chd)*": "C to 1 Ru (×4)", "H*": "H to 3 Ru"}, "along_the_path": {"before": {"eV_against_the_top_on_the_structures_mesh": -0.16, "parting_C29–H31_Å": 1.19, "bonded": "H to 1 Ru"}, "top": {"eV_against_the_top_on_the_structures_mesh": 0.0, "parting_C29–H31_Å": 1.54, "bonded": "H to 1 Ru"}, "after": {"eV_against_the_top_on_the_structures_mesh": -0.81, "parting_C29–H31_Å": 3.33, "bonded": "H to 3 Ru"}}, "at_the_top": {"bonds_to_the_slab_Å": {"H31–Ru(s)": [1.74]}, "own_bonds_Å": {"C2–C6": 1.53, "Ru1–C9": 2.25, "C6–C9": 1.51, "Ru1–C10": 2.24, "C9–C10": 1.43, "Ru1–C12": 2.22, "C10–C12": 1.42, "Ru1–C14": 2.21, "C12–C14": 1.42, "Ru1–C16": 2.21, "C14–C16": 1.42, "Ru1–C18": 2.24, "C9–C18": 1.42, "C16–C18": 1.42, "Ru1–C20": 2.18, "Ru1–C22": 2.17, "C20–C22": 1.43, "Ru1–C24": 2.21, "C22–C24": 1.42, "C24–C26": 1.49, "C26–H28": 1.15, "C26–C29": 1.51, "Ru1–C32": 2.18, "C20–C32": 1.43, "C29–C32": 1.43}, "bader_charge_e": 0.74, "bader_charges_e": {"Ru1": 0.68, "C2": 0.03, "C6": 0.06, "C9": -0.06, "C10": -0.09, "C12": -0.07, "C14": -0.08, "C16": -0.06, "C18": -0.07, "C20": -0.1, "C22": -0.09, "C24": -0.1, "C26": 0.06, "C29": -0.06, "C32": -0.1}, "work_function_eV": {"the_layer_alone": 6.45, "with_it": 4.21}, "wavenumbers_cm-1": "555i 26 40 42 57 70 82 110 122 142 161 186 228 257 266 305 337 352 365 397 397 413 422 445 476 532 538 560 581 612 627 645 744 756 761 818 842 862 875 889 895 916 924 933 944 953 966 975 980 995 996 1006 1019 1059 1072 1084 1120 1127 1133 1139 1140 1171 1252 1271 1286 1302 1325 1329 1331 1372 1376 1379 1398 1417 1420 1438 1439 1451 1457 1476 1487 1506 2337 2915 2950 2982 3016 3032 3034 3062 3087 3094 3097 3102 3108 3111 3113 3126 3140", "to_the_nearest_spectators_Å": ["H33–O(l) 2.33", "H27–O(l) 2.36", "H23–O(l) 2.41"], "structure_Å": "Ru1 0.00 0.00 5.17; C2 1.56 3.80 5.43; H3 0.94 3.58 4.55; H4 0.95 4.39 6.14; H5 2.38 4.44 5.09; C6 2.12 2.53 6.08; H7 2.87 2.07 5.41; H8 2.67 2.80 7.00; C9 1.12 1.47 6.46; C10 1.57 0.15 6.75; H11 2.63 -0.08 6.65; C12 0.66 -0.88 7.10; H13 1.03 -1.89 7.26; C14 -0.73 -0.60 7.17; H15 -1.44 -1.40 7.38; C16 -1.20 0.71 6.88; H17 -2.27 0.92 6.88; C18 -0.28 1.74 6.55; H19 -0.66 2.73 6.28; C20 -0.95 0.53 3.28; H21 -1.65 1.37 3.20; C22 -1.39 -0.76 3.68; H23 -2.44 -0.92 3.94; C24 -0.39 -1.75 3.89; H25 -0.69 -2.69 4.35; C26 0.85 -1.74 3.06; H27 1.59 -2.46 3.41; H28 0.61 -2.06 1.98; C29 1.39 -0.32 3.05; H30 2.42 -0.14 3.36; H31 1.81 -0.24 1.57; C32 0.46 0.76 3.18; H33 0.82 1.78 3.10; Ru(s) 2.07 0.16 -0.10; O(l) -0.67 3.47 2.52; O(l) 3.40 -3.68 2.52; O(l) -4.27 -2.19 3.00"}}, "notes": ["Where a top lies below the reactants or the products, the barrier is only the rise to the higher of those.", "In RPBE the reactant lies above the free molecule at this structure, so barriers and rates from that state mean little there."], "doubts": ["The barrier to getting through the layer from the gas has no estimate here, and may be what limits this step."], "run_times": ["a search for a fragment's layers with the learned potential PET-MAD (162 atoms): 6,387 s on 16 vCPUs (Intel Xeon).", "anneals by molecular dynamics, and relaxations with a learned potential, and not DFT (124 atoms): 108 s on one shared H100.", "relaxations with a learned potential, and not DFT (124 atoms): 2 s on one shared H100.", "rev-vdW-DF2 relaxation of a slab in our DFT code, 4 runs (124 atoms): 232 to 694 s each on 16 vCPUs (AMD EPYC).", "rev-vdW-DF2 single point on a slab in our DFT code, with a search for lower electronic states, 3 runs (124 atoms): 91 to 3,045 s each on 16 vCPUs (AMD EPYC, Intel Xeon).", "a search for a fragment's poses with the learned potential PET-MAD (133 atoms): 677 s on 16 vCPUs (AMD EPYC).", "a search for a step's saddles with the learned potential PET-MAD, 2 runs (133 to 157 atoms): 2,397 to 3,341 s each on 16 vCPUs (AMD EPYC).", "a search for a fragment's poses among spectators with the learned potential PET-MAD (157 atoms): 751 s on 16 vCPUs (Intel Xeon).", "rev-vdW-DF2 search for a saddle and its ends in our DFT code, with the learned potential PET-MAD choosing the steps (157 atoms): 4,721 s on 16 vCPUs (AMD EPYC).", "r²SCAN+rVV10 single point on a slab in our DFT code, with a search for lower electronic states, 2 runs (124 to 157 atoms): 646 to 1,275 s each on 16 vCPUs (Intel Xeon).", "optB88-vdW single point on a slab in our DFT code, with a search for lower electronic states, 2 runs (124 to 157 atoms): 157 to 215 s each on 16 vCPUs (AMD EPYC, Intel Xeon).", "RPBE single point on a slab in our DFT code, with a search for lower electronic states, 2 runs (124 to 157 atoms): 138 to 228 s each on 16 vCPUs (AMD EPYC, Intel Xeon).", "a run of our DFT code that needed more memory (157 atoms): 893 s on 16 vCPUs (Intel Xeon).", "rev-vdW-DF2 single point on a slab in our DFT code, with a search for lower electronic states (157 atoms): 448 s on 32 vCPUs (AMD EPYC).", "rev-vdW-DF2 force constants of an adsorbate by finite differences in our DFT code, 6 runs (157 atoms): 1,152 to 4,501 s each on 16 vCPUs (AMD EPYC, Intel Xeon)."]}